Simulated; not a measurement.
{"formula": "FeCoNi", "space_group": "I4mm", "property": "relaxed structure and formation energy", "method": {"name": "r²SCAN", "program": "dft", "known_error": "On magnetic metals in our tests, it missed measured formation enthalpies by 0.08 eV per atom and volumes by 2% on average. Its competing phases and elements may have used any of our builds. Put on one zero, their energies agreed within 0.13 meV per atom in nine of ten, but about one magnetic run in fifty ended in another state."}, "notes": ["A learned potential took the relaxation's first steps, and DFT finished it. No distortion of lower symmetry was looked for, except any that an order of spins or orbitals brings, so the crystal may be unstable against one.", "The hull is built from a list of measured and predicted phases of these elements, in the same method. Most of those were relaxed by a learned potential and then loosely by DFT, which in a few left the potential's cell as it was.", "In our tests the cohesive energies of 22 transition metals missed by 0.4 eV per atom on average, and a compound carries its elements' errors in proportion.", "The states at the Fermi level are averaged over about 0.1 eV.", "The formation energy is relative to ferromagnetic bcc Fe, ferromagnetic fcc Co (lower in r²SCAN than its usual form) and ferromagnetic fcc Ni.", "Our list of phases has no other structure of this formula, so none was compared.", "r²SCAN puts the magnetic metals Cr, Fe and Co too low in energy beside many of their compounds, so one that has been made can seem unstable, most of all where that element is among its competing phases. In our tests, the formation energies of CoSb, Co₂P, Zr₂Co, HfCo₂, FeGe, FeSi and Cr₃Si lay about 0.1 to 0.2 eV per atom above measured ones, but those of Pt's alloys with Cr or Fe (CrPt₃, FePt, FePt₃ and Fe₃Pt) lay about as far below.", "r²SCAN can give a metal moments that are too large, or that the real one lacks, and can choose the wrong order."], "caution": "Some of these results are doubtful; see the notes after them.", "structure": {"cell": {"a": 2.462, "c": 10.981}, "sites": [["Fe", "2a", 0, 0, 0], ["Co", "2a", 0, 0, 0.3255], ["Ni", "2a", 0, 0, 0.6671]], "relaxed_in": "r²SCAN", "before_relaxation": {"source": "a calculated one from the Alexandria database", "space_group": "I4mm", "cell": {"a": 2.489, "c": 10.842}, "sites": [["Fe", "2a", 0, 0, 0], ["Co", "2a", 0, 0, 0.3304], ["Ni", "2a", 0, 0, 0.6685]]}}, "values": {"formation_energy_eV_per_atom": -0.037, "energy_above_hull_meV_per_atom": 120, "cohesive_energy_eV_per_atom": 4.72, "band_gap_eV": 0.0, "states_at_fermi_level_per_eV_per_atom": 0.58, "unenhanced_sommerfeld_coefficient_mJ_per_K2_per_mol_of_atoms": 1.37, "density_g_per_cm3": 8.66, "volume_Å3_per_atom": 11.09, "magnetic_order": "ferromagnetic", "kind_of_order_is_decided_in_this_method": true, "net_moment_μB_per_formula_unit": 5.47, "dimensions_of_bonding": 3, "is_polar": true, "nearest_neighbours_Å": {"Co–Ni": 2.46, "Fe–Fe": 2.46}, "neighbours": {"Fe": "4 Fe at 2.46 Å, 4 Ni at 2.53 Å and 4 Co at 2.59 Å [cuboctahedron]", "Co": "4 Ni at 2.46 Å, 4 Co at 2.46 Å and 4 Fe at 2.59 Å [cuboctahedron]", "Ni": "4 Co at 2.46 Å, 4 Ni at 2.46 Å and 4 Fe at 2.53 Å [cuboctahedron]"}, "lowest_mixture_of_other_formulas": [{"formula": "FeCo", "space_group": "Pm-3m", "share_of_atoms": 0.467, "formation_energy_eV_per_atom": -0.219, "structure_is_from": "the Materials Project"}, {"formula": "FeNi3", "space_group": "Pm-3m", "share_of_atoms": 0.4, "formation_energy_eV_per_atom": -0.13, "structure_is_from": "the Materials Project"}, {"formula": "Co3Ni", "space_group": "P6_3/mmc", "share_of_atoms": 0.133, "formation_energy_eV_per_atom": -0.021, "structure_is_from": "the Materials Project"}], "energy_above_that_mixture_meV_per_atom": 120}, "measured": ["Measured on Fe0.333Co0.333Ni0.333 (alloy, Fm-3m): saturation moment per atom 1.702 μB (5 K, SQUID magnetometry)."], "notes_on_the_results": {"notes": ["In a separate calculation of its elastic constants at 0 K, a strain lowered the structure's energy, so it came out mechanically unstable. These values are for it undistorted."]}, "run_times": {"relaxation_and_ground_state": ["The learned potential PET-OMat, first guess at the structure, which DFT may not use (3 atoms): 8 s on 4 vCPUs (AMD EPYC).", "r²SCAN single point, 16 runs: from 8 s (3 atoms, 1,125 k-points, light settings) to 93 s (12 atoms, 288 k-points, spin-polarised, light settings) on 4 vCPUs (Intel Xeon), summing to 8.1 min.", "r²SCAN relaxation (3 atoms, 1,125 k-points, spin-polarised, 6 steps): 43 s on 4 vCPUs (Intel Xeon).", "r²SCAN relaxation, 4 runs (spin-polarised): from 16 s (6 atoms, 576 k-points, 6 steps) to 78 s (6 atoms, 600 k-points, 7 steps) on 16 vCPUs (Intel Xeon), summing to 3.0 min.", "r²SCAN single point with band energies (3 atoms, 6,561 k-points, bands at 544 k-points, spin-polarised): 27 s on 16 vCPUs (Intel Xeon).", "Together these used 91 vCPU-minutes."]}}